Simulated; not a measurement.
{"property": "the formation energy of a kink in a step, from a kinked vicinal face", "crystal": "fcc Ni", "terrace": "(111)", "step": "the A step (close-packed, with a square microfacet)", "kinked_faces": "(9 7 13)", "series": ["Kinks in the A step (close-packed, with a square microfacet) on Ni(111), by the kinks' spacing", "Kinks every 2.5 periods in the A step (close-packed, with a square microfacet) between the (111) terraces of fcc crystals, by the crystal"], "method": "Plane-wave PAW DFT in VASP 6.6.1, in r²SCAN+rVV10, PBEsol, RPBE and LDA, with the dataset Ni (made for PBE), a cutoff of 400 eV and 0.3 eV of first-order Methfessel–Paxton smearing, from which the energies are extrapolated to none. In rVV10, b is 11.95. PBEsol relaxed the atoms, keeping their symmetry, until no force passed 0.009 eV/Å, with rough real-space projectors and at least 15 k-points in the whole zone. Each method's energy is a single point on that structure, stretched to the method's own bulk lattice, on at least 76 k-points in PBEsol and as dense a mesh in the others. Each slab's energy includes a small correction for the truncation of its Ewald sum. The runs began ferromagnetic, with collinear spins. There is no spin–orbit, zero-point or thermal term. No reconstruction was tried, though some real faces and edges have one.", "definitions": "At a kink a step moves sideways by one row of atoms. Its energy is that of a vicinal face with regularly kinked steps, less that of its terraces, from flat slabs, and less that of the same length of straight step, from a vicinal face with nearly the same terraces' width and thickness. It includes the kinks' interaction at this spacing. The distance between thermal kinks is an estimate for independent single kinks with no vibrational entropy: a × (1 + exp(ε/kT)/2), where a is the spacing of the edge's atoms and ε is the kink's energy. Each slab was cut from the bulk crystal with a centre of inversion, so that its two faces are alike, and no atom is held. Lengths are in Å, and atoms are listed from the outermost in. Neighbours are those within 2.94 Å as cut. An atom's move and the mean change in its distances to them are from the slab as cut. Its d centre is the mean energy of its filled d states, relative to the Fermi level. Its moment is that within its PAW sphere.", "kink_energy_meV": {"r²SCAN+rVV10": 174, "PBEsol": 189, "RPBE": 151, "LDA": 200}, "changes_in_PBEsol's_kink_energy_in_numerical_checks": {"slabs about 9.5 Å thick in place of 12.5": "+3 meV (2%)", "a k-mesh about 1.25 times as coarse each way": "-6 meV (3%)"}, "mean_distance_between_thermal_kinks_nm": {"25 °C": {"r²SCAN+rVV10": 110.0, "PBEsol": 200.0, "RPBE": 44.0, "LDA": 300.0}, "200 °C": {"r²SCAN+rVV10": 9.0, "PBEsol": 13.0, "RPBE": 5.2, "LDA": 17.0}, "400 °C": {"r²SCAN+rVV10": 2.7, "PBEsol": 3.5, "RPBE": 1.9, "LDA": 4.1}}, "straight_step's_energy_at_this_thickness_meV_per_period": {"r²SCAN+rVV10": 473, "PBEsol": 445, "RPBE": 360, "LDA": 470}, "in_PBEsol": {"kinked_slabs": [{"kinks'_spacing_ang": 6.1, "terraces'_mean_width_ang": 8.2, "missing_neighbours_per_kink_beyond_the_straight_step's": 1.0, "fall_in_the_kink's_energy_by_relaxation_meV": 25, "face": "(9 7 13)", "atoms": {"Ni": 60}, "thickness_in_the_terrace's_layers": 6.2, "cell_ang": [[6.477, 0.0, 0.0], [1.388, 8.0, 0.0], [0.0, 0.0, 23.8]], "upper_face's_atoms_that_lack_neighbours": ["Ni at 6.72 6.81 17.67; 6 neighbours; moved by +0.01 -0.08 -0.14; bonds -2.7%; d centre -1.62 eV; 0.77 μB", "Ni at 2.52 6.04 17.49; 7 neighbours; moved by -0.02 -0.07 -0.12; bonds -2.1%; d centre -1.70 eV; 0.74 μB", "Ni at 4.85 5.32 17.33; 8 neighbours; moved by -0.01 -0.02 -0.08; bonds -1.1%; d centre -1.76 eV; 0.71 μB", "Ni at 7.16 4.53 17.16; 9 neighbours; moved by -0.01 -0.03 -0.05; bonds -0.9%; d centre -1.84 eV; 0.68 μB", "Ni at 3.01 3.77 16.96; 9 neighbours; moved by +0.00 -0.01 -0.04; bonds -0.8%; d centre -1.83 eV; 0.68 μB", "Ni at 5.31 3.01 16.77; 9 neighbours; moved by -0.01 +0.00 -0.03; bonds -0.7%; d centre -1.85 eV; 0.69 μB", "Ni at 1.14 2.23 16.58; 9 neighbours; moved by -0.01 +0.00 -0.03; bonds -0.7%; d centre -1.84 eV; 0.68 μB", "Ni at 3.46 1.46 16.40; 9 neighbours; moved by -0.01 +0.01 -0.01; bonds -0.6%; d centre -1.82 eV; 0.69 μB", "Ni at 5.77 0.69 16.24; 10 neighbours; moved by -0.01 +0.01 +0.04; bonds -0.1%; d centre -1.90 eV; 0.66 μB", "Ni at 2.99 7.91 16.05; 10 neighbours; moved by -0.01 +0.01 +0.04; bonds +0.0%; d centre -1.88 eV; 0.67 μB", "Ni at 5.28 7.16 15.84; 11 neighbours; moved by -0.04 +0.03 +0.03; bonds -0.2%; d centre -2.02 eV; 0.64 μB"]}], "straight_slab": {"terraces'_width_ang": 7.8, "face": "(335)", "atoms": {"Ni": 23}, "thickness_in_the_terrace's_layers": 6.3, "cell_ang": [[2.448, 0.0, 0.0], [1.224, 8.027, 0.0], [0.0, 0.0, 23.6]], "upper_face's_atoms_that_lack_neighbours": ["Ni at 1.22 6.48 17.49; 7 neighbours; moved by +0.00 -0.06 -0.12; bonds -1.9%; d centre -1.67 eV; 0.73 μB", "Ni at 2.45 4.47 17.03; 9 neighbours; moved by +0.00 -0.01 -0.05; bonds -0.9%; d centre -1.85 eV; 0.69 μB", "Ni at 1.22 2.44 16.54; 9 neighbours; moved by +0.00 +0.01 -0.02; bonds -0.6%; d centre -1.84 eV; 0.69 μB", "Ni at 2.45 0.39 16.07; 10 neighbours; moved by +0.00 +0.02 +0.05; bonds +0.1%; d centre -1.86 eV; 0.66 μB"]}}, "bulk_lattices_ang": {"r²SCAN+rVV10": {"a": 3.47}, "PBEsol": {"a": 3.462}, "RPBE": {"a": 3.554}, "LDA": {"a": 3.426}}, "bulk_moments_muB": {"r²SCAN+rVV10": 0.73, "PBEsol": 0.63, "RPBE": 0.66, "LDA": 0.6}, "run_times": ["r²SCAN+rVV10 fit of a bulk lattice, in VASP (1 atoms): 470 s on 16 vCPUs (AMD EPYC).", "PBEsol fit of a bulk lattice, in VASP (1 atoms): 123 s on 16 vCPUs (AMD EPYC).", "RPBE fit of a bulk lattice, in VASP (1 atoms): 62 s on 16 vCPUs (Intel Xeon).", "LDA fit of a bulk lattice, in VASP (1 atoms): 122 s on 16 vCPUs (AMD EPYC).", "PBEsol relaxation of a slab, in VASP, 12 runs (4 to 23 atoms): 81 to 776 s each on 16 vCPUs (AMD EPYC).", "r²SCAN+rVV10 single point of a slab, in VASP, 11 runs (4 to 23 atoms): 374 to 4,939 s each on 16 vCPUs (AMD EPYC).", "PBEsol relaxation of a slab, in VASP, 2 runs (46 to 60 atoms): 1,844 to 3,597 s each on 32 vCPUs (AMD EPYC, Intel Xeon).", "r²SCAN+rVV10 single point of a slab, in VASP (60 atoms): 18,895 s on 32 vCPUs (AMD EPYC).", "PBEsol single point of a slab, in VASP, 13 runs (4 to 23 atoms): 95 to 1,869 s each on 16 vCPUs (AMD EPYC, Intel Xeon).", "PBEsol single point of a slab, in VASP, 3 runs (46 to 60 atoms): 4,914 to 10,648 s each on 32 vCPUs (AMD EPYC, Intel Xeon).", "RPBE single point of a slab, in VASP, 11 runs (4 to 23 atoms): 90 to 1,719 s each on 16 vCPUs (AMD EPYC).", "RPBE single point of a slab, in VASP (60 atoms): 7,888 s on 32 vCPUs (Intel Xeon).", "LDA single point of a slab, in VASP, 11 runs (4 to 23 atoms): 121 to 2,387 s each on 16 vCPUs (AMD EPYC).", "LDA single point of a slab, in VASP (60 atoms): 8,475 s on 32 vCPUs (AMD EPYC)."]}